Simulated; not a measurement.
{"formula": "Ni2SbTe3", "space_group": "C2/m", "property": "orbital make-up of the electronic states", "method": {"name": "r²SCAN, with Löwdin's projections of the states", "program": "our DFT code", "known_error": "In our tests on 61 crystals, our DFT code and VASP agreed within 0.05 eV on a centre and 1 point on a share nine times in ten, but another choice of orbitals often changes a share by 10 to 60% of itself, and typically moves a centre by 0.1 eV, or by 0.3 for an early metal's d and 0.7 for a metal's p."}, "notes": ["Our DFT code projects the states on free atoms' orbitals, made orthogonal by Löwdin's method, and our own script averages over energy, so counts and shares are approximate.", "A shell's centre is the mean energy of the middle 80% of its filled states, over all its element's atoms, and its marks are the means around their 10% and 90% points. Its count includes its share of the bonds, so a formally empty shell has one too.", "Energies are from the Fermi level, and states are counted down to −12 eV, or −17 for Sb 5s, Sb 5p, Te 5s and Te 5p. A shell may have gaps between its marks, so its centre is a mean and needn't be a level. Weight in a distant band can pull a mark far out, and the centre too.", "Densities of states are of both spins, and are converged to about 5%, except beside narrow peaks and in dips. Those at the Fermi level are averaged over about 0.1 eV, so beside a steep edge they take in its tail.", "The rest of the states lies in shells that aren't named, such as most elements' outer s, or in no orbital, as between the atoms. Most metals' empty p shells aren't projected on, so their neighbours' counts and shares take in part of that weight.", "These states are calculated without spin–orbit coupling, which would split Sb 5p and Te 5p."], "values": {"filled_shells": {"Ni 3d": {"electrons_per_atom": 8.8, "centre_eV": -2.52, "lower_mark_eV": -4.0, "upper_mark_eV": -1.5}, "Sb 5s": {"electrons_per_atom": 1.9, "centre_eV": -9.22, "lower_mark_eV": -10.6, "upper_mark_eV": -3.9}, "Sb 5p": {"electrons_per_atom": 3.3, "centre_eV": -3.09, "lower_mark_eV": -6.8, "upper_mark_eV": -0.5}, "Te 5s": {"electrons_per_atom": 1.9, "centre_eV": -11.87, "lower_mark_eV": -13.2, "upper_mark_eV": -7.4}, "Te 5p": {"electrons_per_atom": 4.2, "centre_eV": -3.68, "lower_mark_eV": -6.2, "upper_mark_eV": -1.1}}, "states_at_the_fermi_level_per_eV_per_atom": 0.59, "mean_states_per_eV_per_atom_in_ranges_from_the_fermi_level": {"−1.5 to 0 eV": 0.52, "−0.3 to 0 eV": 0.46, "0 to 0.3 eV": 0.56, "0 to 1.5 eV": 0.57}, "shares_at_the_fermi_level_percent": {"Te 5p": 42, "Ni 3d": 29, "Sb 5p": 20, "Te 5s": 3, "Sb 5s": 1, "the rest": 4}, "states_at_the_fermi_level_per_eV_per_atom_of_its_element": {"Ni 3d": 0.52, "Sb 5s": 0.041, "Sb 5p": 0.71, "Te 5s": 0.035, "Te 5p": 0.5}}, "structure": {"cell": {"a": 13.387, "b": 7.716, "c": 5.323, "beta": 90.18}, "sites": [["Ni", "2a", 0, 0, 0], ["Ni", "2b", 0, 0.5, 0], ["Ni", "4e", 0.25, 0.25, 0], ["Sb", "4i", 0.1668, 0, 0.2515], ["Te", "4i", 0.3293, 0, 0.7619], ["Te", "8j", 0.0852, 0.2442, 0.7618]], "relaxed_in": "r²SCAN", "starting_structure": "a calculated one from the Alexandria database"}, "ground_state": {"method": "r²SCAN", "program": "our DFT code", "energy_above_hull_meV_per_atom": 45, "magnetic_order": "none"}, "notes_on_the_results": {"notes": ["Within 1.5 eV of the Fermi level the density of states, per eV and atom and averaged over about 0.1 eV, is highest (0.89) at −1.45 eV. Within 1.5 eV of the Fermi level it is lowest (0.34) at −0.85 eV.", "The remaining notes are on the crystal's structure and ground state.", "The crystal's structure is within 0.1 Å of space group P-3m1."]}, "run_times": {"this_property": ["Our DFT code, r²SCAN single point with density of states (12 atoms, 252 k-points, 1,300-point k-mesh for the density of states): 69 s on 16 vCPUs (AMD EPYC)."]}}